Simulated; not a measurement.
{"formula": "BaP10", "space_group": "Cmc2_1", "property": "orbital make-up of the electronic states", "method": {"name": "r²SCAN, with Löwdin's projections of the states", "program": "our DFT code", "known_error": "In our tests on 61 crystals, our DFT code and VASP agreed within 0.05 eV on a centre and 1 point on a share nine times in ten, but another choice of orbitals often changes a share by 10 to 60% of itself, and typically moves a centre by 0.1 eV, or by 0.3 for an early metal's d and 0.7 for a metal's p."}, "notes": ["Our DFT code projects the states on free atoms' orbitals, made orthogonal by Löwdin's method, and our own script averages over energy, so counts and shares are approximate.", "A shell's centre is the mean energy of the middle 80% of its filled states, over all its element's atoms, and its marks are the means around their 10% and 90% points. Its count includes its share of the bonds, so a formally empty shell has one too.", "Energies are from the valence-band top, and states are counted down to −17 eV. A shell may have gaps between its marks, so its centre is a mean and needn't be a level. Weight in a distant band can pull a mark far out, and the centre too.", "The shares of the highest filled and the lowest empty state are means over any states that are degenerate with them. Those within 0.3 eV can differ, since a flatter band nearby can outweigh that state.", "The rest of the states lies in shells that aren't named, such as most elements' outer s, or in no orbital, as between the atoms. Most metals' empty p shells aren't projected on, so their neighbours' counts and shares take in part of that weight.", "The empty d shell of Ba is projected on for the shares, and not for the counts.", "The d shell of Ba is wide enough to take in part of the neighbours' states, so its weight in the filled states can be too high.", "These states are calculated without spin–orbit coupling, which would split Ba 5p.", "The remaining notes are on the crystal's structure and ground state.", "The gap in r²SCAN is typically 20 to 30% too narrow, by our tests."], "values": {"filled_shells": {"Ba 5p": {"electrons_per_atom": 6.0, "centre_eV": -13.11, "lower_mark_eV": -13.4, "upper_mark_eV": -12.8}, "P 3p": {"electrons_per_atom": 3.4, "centre_eV": -3.68, "lower_mark_eV": -9.9, "upper_mark_eV": -0.7}}, "shares_within_0.3_eV_of_the_valence_band_top_percent": {"P 3p": 88, "Ba 5d": 4, "the rest": 8}, "shares_within_0.3_eV_of_the_conduction_band_bottom_percent": {"P 3p": 72, "Ba 5d": 7, "the rest": 21}, "shares_of_the_highest_filled_state_percent": {"P 3p": 84, "Ba 5d": 5, "the rest": 10}, "shares_of_the_lowest_empty_state_percent": {"P 3p": 76, "Ba 5d": 3, "the rest": 21}}, "structure": {"cell": {"a": 6.486, "b": 12.86, "c": 12.123}, "sites": [["Ba", "4a", 0, 0.1869, 0], ["P", "4a", 0, 0.0682, 0.4482], ["P", "4a", 0, 0.0908, 0.726], ["P", "4a", 0, 0.1879, 0.5779], ["P", "4a", 0, 0.39, 0.4005], ["P", "4a", 0, 0.4087, 0.2234], ["P", "4a", 0, 0.4472, 0.9404], ["P", "8b", 0.2453, 0.3747, 0.8409], ["P", "8b", 0.2496, 0.0228, 0.1906]], "relaxed_in": "r²SCAN", "starting_structure": "a calculated one from the Materials Project"}, "ground_state": {"method": "r²SCAN", "program": "our DFT code", "energy_above_hull_meV_per_atom": 0, "magnetic_order": "none"}, "notes_on_the_results": {"notes": ["The highest energy at which Ba 5p holds most of the states is −12.94 eV, with no empty range between that and the next filled states."]}, "run_times": {"this_property": ["Our DFT code, r²SCAN single point with density of states, 2 runs (22 atoms, 75 k-points, 500-point k-mesh for the density of states): 85 s to 2.2 min each on 16 vCPUs (Intel Xeon).", "Of these, the runs added for the analysis of the shells used 23 vCPU-minutes.", "Of these, the runs added for the analysis of the band edges used 35 vCPU-minutes."]}}